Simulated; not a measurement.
{"formula": "K7BaY2B15O30", "space_group": "R32", "property": "point defect", "of": {"defect": "Ba on K's site", "site": ["K", "9d", 0.4888, 0, 0]}, "method": {"name": "r²SCAN supercell at one k-point, searched from several starting structures in PBEsol, corrected for its size, and set against HSE06's band edges", "program": "VASP 6.6.1, with our DFT code for the band edges and the permittivity, and pydefect 0.10.1 for the correction"}, "notes": ["Only the nearest neighbours are listed, so longer bonds may be left out.", "The remaining notes are on the crystal's structure and ground state.", "The gap in r²SCAN is typically 20 to 30% too narrow, by our tests."], "caution": "Some of these results are doubtful; see the notes after them.", "structure": {"cell": {"a": 13.005, "c": 15.849}, "sites": [["K", "3a", 0, 0, 0], ["K", "9d", 0.4888, 0, 0], ["K", "9e", 0.4656, 0, 0.5], ["Ba", "3b", 0, 0, 0.5], ["Y", "6c", 0, 0, 0.2685], ["B", "9d", 0.7484, 0, 0], ["B", "18f", 0.0795, 0.544, 0.2874], ["B", "18f", 0.1006, 0.8711, 0.1297], ["O", "18f", 0.005, 0.8167, 0.0756], ["O", "18f", 0.0082, 0.4746, 0.2203], ["O", "18f", 0.0364, 0.5974, 0.3406], ["O", "18f", 0.0367, 0.1455, 0.6314], ["O", "18f", 0.0639, 0.1671, 0.1955]], "relaxed_in": "r²SCAN", "starting_structure": "a measured one from the Crystallography Open Database"}, "values": {"stable_charges": null, "transition_levels": null, "formation_energy_with_fermi_level_at_valence_band_top_eV": null, "formation_energy_with_fermi_level_in_mid_gap_eV": null}, "ground_state": {"method": "r²SCAN", "program": "our DFT code", "energy_above_hull_meV_per_atom": 4, "magnetic_order": "none"}, "notes_on_the_results": {"notes": ["Charges from +1 to −1 were calculated, in a supercell of 110 atoms whose images lie 13.0 Å apart. There, at one mean-value k-point, away from Γ, VASP relaxed 13 defect structures with PBEsol, and then, with r²SCAN, the best at each charge that the defect held. A relaxation stops, often at its first step in the second functional, once it is predicted to gain under 4 meV more in the first or 8 meV in the second, and that gain is counted. One that runs out of steps may have up to 50 meV left. The size correction (after Kumagai and Oba) uses a static permittivity of 6.3 to 7.7 by axis. Of three sites it is on the one that is lowest at a charge of +1, by 0.05 and 0.34 eV in PBEsol. Its other charges were started only there, and on another site its levels may differ.", "The band edges are HSE06's, by our DFT code, 6.2 eV apart. Aligned by the mean electrostatic potential, HSE06's valence-band top lies 0.85 eV below r²SCAN's, and its conduction-band bottom 0.33 eV above r²SCAN's, whose gap is 5.00 eV with the supercell's settings. Unless it is said below, a deep level stays put while those edges move, so its depth changes by that edge's shift.", "The defect's levels aren't settled, since at a charge of 0 a run didn't finish or didn't settle.", "The study goes on without counting those runs of the defect, so none of the numbers below is settled. As the Fermi level rises through the gap, the defect's charge goes from +1 to 0. (+1/0) lies 5.18 eV above the valence-band top and 0.99 eV below the conduction-band bottom: its electron traps itself on and around one B (one with 3 O neighbours). That comes from the closed shell's own orbital, counted from the band edge, which avoids the self-interaction that spreads such a carrier. This level moves with that edge, so HSE06's shift is no part of its depth. In our tests an electron that spreads this far over its neighbours came out up to 1 eV deeper than in HSE06, where that charge often wasn't stable.", "At a charge of +1, it has 8 O at 2.71 to 3.30 Å and 1 B at 3.39 Å, where K had 7 O at 2.79 to 3.50 Å and 1 B at 3.38 Å. At a charge of 0 the defect has the trapped electron. 30% of its orbital is on one B, with 13% on one Ba, 37% in all on three O and 7% on one K nearby. The B's 3 bonds to O, of 1.35 to 1.41 Å, lengthen by 0.06 Å. The B moves 0.33 Å out of the plane of those three.", "Formation energy, not settled: −1.03 eV with the Fermi level in mid-gap (−4.12 eV at the valence-band top and 1.06 eV at the conduction-band bottom), under the conditions of growth that favour the defect most, with chemical potentials, counted from the elements at 0 K, of −2.37 eV for Ba and −0.95 eV for K, in equilibrium with solid K₂B₄O₇ from the Materials Project, solid YBO₃ from the Materials Project, solid KBaY(BO₃)₂ from the Materials Project, solid BaB₆ from the Materials Project and solid KBaB₅O₉ from the Materials Project. Under the conditions that favour it least, it costs 1.80 eV more. Where the energy is below zero, the defect would form until it had moved the Fermi level. These energies put the crystal 4 meV per atom above its competing phases of other formulas, which is within the functional's error, so it is taken as level with them, which narrows the chemical potentials' range or fixes them.", "At a charge of 0 the defect can capture a hole from the valence-band top, which frees 5.18 eV. Its luminescence isn't settled, since its levels aren't, so these numbers are only for information. The atoms then move, by 4.6 amu^½ Å in mass-weighted distance, and give 2.01 eV to phonons, so the emission peaks at 3.17 eV. Of that relaxation, 0.42 eV is the correction for the cell's size, mostly for the ions' polarisation beyond it. The motion and its forces are only those within the cell. By the forces that set off that motion, the phonons' mean energy is 94 meV, and so the Huang–Rhys factor is 21. That makes the band 1.02 eV wide at half its height in the cold, and 1.05 eV at 300 K. The two states' parabolas cross 1.3 eV up, which is the classical barrier to capture without light. Any error in HSE06's gap passes into these energies.", "At a charge of 0 at least one starting structure didn't settle, or rearranged the whole cell, and is left out. At a charge of −1 the extra electrons spread widely from each of the search's usual starting structures that settled in PBEsol, whose conduction band lies too low. So four distorted starting structures were relaxed again at a k-point where that band lies 0.30 eV higher. The lowest structure that kept those electrons localised gave no such state back at the usual k-point, with its atoms held. A DX centre isn't ruled out."], "on_the_method": {"known_error": "This sort of defect wasn't checked systematically, but donors' levels deeper than 0.1 eV were 0.4 eV from measured ones on average, and anion vacancies' 0.6 eV; formation energies were 0.5 eV off for Schottky and Frenkel pairs, nearly all in halides, and a like calculation of neutral oxygen vacancies was 0.8 eV off."}}, "run_times": {"this_property": ["Our DFT code, r²SCAN single point (55 atoms, 3×3×3 k-mesh): 13 s on 16 vCPUs (Intel Xeon).", "Our DFT code, HSE06 single point (55 atoms, 2×2×2 k-mesh): 1.7 min on 16 vCPUs (AMD EPYC).", "Our DFT code, r²SCAN single point with band energies (55 atoms, 32 k-points, bands at 4 k-points): 26 s on 16 vCPUs (Intel Xeon).", "Our DFT code, r²SCAN DFPT Γ-point phonons, permittivity and Born charges with their ground state (55 atoms, 3×3×3 k-mesh, further k-points of its own for the field's response): 8.7 min on 16 vCPUs (Intel Xeon).", "pydefect, finite-size charge corrections, 20 runs: 2 to 4 s each on 4 vCPUs, summing to 47 s.", "Its runs, timed or not, include those on the perfect crystal, and any on an element, but not those behind its hull of competing phases."]}}